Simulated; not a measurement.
{"formula": "ScHfIrPd", "space_group": "F-43m", "property": "plasma frequency and Fermi velocity", "method": {"name": "r²SCAN", "program": "Our DFT code and BoltzTraP2 26.3.1", "known_error": "In our tests on 28 metals, its plasma frequencies missed the measured ones by 13% in the median and were mostly too high, most of all in the magnets Fe and FeSn, at 1.7 and 2.6 times the measured."}, "notes": ["BoltzTraP2 interpolated the bands from 256 irreducible k-points. The sums over the Fermi surface are at 300 K, without spin–orbit coupling. The plasma frequency is Drude's, unscreened. All electrons are taken to have one mean free path λ, which isn't calculated. Correlations that make electrons heavier are left out."], "structure": {"cell": {"a": 6.537}, "sites": [["Sc", "4a", 0, 0, 0], ["Hf", "4b", 0.5, 0.5, 0.5], ["Ir", "4c", 0.25, 0.25, 0.25], ["Pd", "4d", 0.75, 0.75, 0.75]], "relaxed_in": "r²SCAN", "starting_structure": "a calculated one from the Alexandria database"}, "values": {"plasma_frequency_eV": 4.95, "rms_fermi_velocity_1e5_m_per_s": 5.36, "resistivity_times_mean_free_path_1e-16_ohm_m2": 11.6}, "ground_state": {"method": "r²SCAN", "program": "our DFT code", "energy_above_hull_meV_per_atom": 29, "magnetic_order": "none"}, "repeats": [{"of": "a sum over the Fermi surface", "report": ["Fermi surface at 300 K, on the structure that our DFT code relaxed, by BoltzTraP2 on VASP's bands in r²SCAN without spin–orbit coupling.", "The plasma frequency is 4.95 eV in all directions. The root-mean-square velocity is 5.35 × 10⁵ m/s. On its own k-mesh and at 300 K, this sum has 0.57 states per eV and atom at the Fermi level.", "With one mean free path for all electrons, the resistivity times that path is 11.5 × 10⁻¹⁶ Ω m² in all directions.", "Each run chooses its own uniform k-mesh, which here has 8,000 points, so part of any difference from another run may be the mesh's."], "run_times": {"this_calculation": ["BoltzTraP2, band interpolation and Boltzmann transport, 3 runs (4 atoms, 4 bands): from 7 s (256 irreducible k-points) to 9 s (104 irreducible k-points) on 4 vCPUs (AMD EPYC), summing to 25 s."]}}], "notes_on_the_results": {"notes": ["On their own k-mesh, these sums have 0.57 states per eV and atom at the Fermi level."]}, "run_times": {"this_property": ["Our DFT code, r²SCAN single point with band energies, 5 runs (4 atoms, 9×9×9 k-mesh): from 10 s (bands at 45 k-points) to 23 s (bands at 320 k-points) on 4 vCPUs (AMD EPYC), summing to 82 s.", "BoltzTraP2, band interpolation and Boltzmann transport, 3 runs (4 atoms, 4 bands): from 8 s (256 irreducible k-points) to 9 s (104 irreducible k-points) on 4 vCPUs (AMD EPYC), summing to 26 s.", "Together these used 7.2 vCPU-minutes."]}}